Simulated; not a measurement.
{"formula": "Fr2YCuCl6", "space_group": "Fm-3m", "property": "relaxed structure and formation energy", "method": {"name": "r²SCAN+rVV10", "program": "dft", "known_error": "On compounds with a large volume per atom in our tests, it missed measured formation enthalpies by 0.06 eV per atom and volumes by 1.7% on average."}, "notes": ["A learned potential took the relaxation's first steps, and DFT finished it. No distortion of lower symmetry was looked for, except any that an order of spins or orbitals brings, so the crystal may be unstable against one.", "The values with spin–orbit coupling rest on a further run, with no atom moved. All the others leave it out.", "The hull is built from a list of measured and predicted phases of these elements, in the same method. Most of those were relaxed by a learned potential and then loosely by DFT, which in a few left the potential's cell as it was.", "Our list of phases has no other structure of this formula, so none was compared.", "Nearly all the compounds of Fr from which the hull is built are copies of like elements' compounds, so a missing competing phase is likelier than usual.", "r²SCAN binds monovalent Cu in halides too weakly against divalent Cu and the metal, by 0.3 to 0.5 eV for each Cu atom in our tests against measurement. So it makes the real CuCl, CuBr and CuI unstable, and halides with less Cu too stable.", "Francium has no stable isotope, so this crystal is radioactive.", "r²SCAN+rVV10 puts Cu's and Ag's filled d levels too high, so such a compound's gap is typically 1 to 2 eV too narrow, and can close."], "values": {"formation_energy_eV_per_atom": -2.168, "energy_above_hull_meV_per_atom": 19, "band_gap_eV": 2.86, "gap_is_direct": false, "least_direct_gap_eV": 2.98, "density_g_per_cm3": 4.81, "volume_Å3_per_atom": 28.0, "magnetic_order": "none", "formation_energy_with_spin_orbit_eV_per_atom": -2.168, "band_gap_with_spin_orbit_eV": 2.82, "least_direct_gap_with_spin_orbit_eV": 2.95, "dimensions_of_bonding": 3, "is_polar": false, "nearest_neighbours_Å": {"Cu–Cl": 2.55, "Y–Cl": 2.64, "Fr–Cl": 3.67}, "neighbours": {"Fr": "12 Cl at 3.67 Å [FrCl₁₂ cuboctahedron]", "Y": "6 Cl at 2.64 Å [YCl₆ octahedron]", "Cu": "6 Cl at 2.55 Å [CuCl₆ octahedron]", "Cl": "1 Cu at 2.55 Å, 1 Y at 2.64 Å and 4 Fr at 3.67 Å"}, "lowest_mixture_of_other_formulas": [{"formula": "Fr3Y2Cl9", "space_group": "R-3c", "share_of_atoms": 0.7, "formation_energy_eV_per_atom": -2.606, "structure_is_by_analogy": true}, {"formula": "FrCuCl3", "space_group": "P6_122", "share_of_atoms": 0.25, "formation_energy_eV_per_atom": -1.452, "structure_is_by_analogy": true}, {"formula": "Cu", "share_of_atoms": 0.05}], "energy_above_that_mixture_meV_per_atom": 19}, "structure": {"cell": {"a": 10.385}, "sites": [["Fr", "8c", 0.25, 0.25, 0.25], ["Y", "4a", 0, 0, 0], ["Cu", "4b", 0.5, 0.5, 0.5], ["Cl", "24e", 0.254, 0, 0]], "relaxed_in": "r²SCAN+rVV10", "before_relaxation": {"source": "a guess, made by putting other elements into another crystal's structure, with its cell estimated from like compounds, by learned potentials and a fit to DFT's volumes", "space_group": "Fm-3m", "cell": {"a": 10.506}, "sites": [["Fr", "8c", 0.25, 0.25, 0.25], ["Y", "4a", 0, 0, 0], ["Cu", "4b", 0.5, 0.5, 0.5], ["Cl", "24e", 0.2536, 0, 0]]}}, "notes_on_the_results": {"notes": ["Through its 6 Cl, Y shares corners with 6 Cu. Through its 6 Cl, Cu shares corners with 6 Y. That count leaves out Fr.", "The formation energy is relative to bcc Fr (a calculated form, as the solid has never been made), hcp Y (ferromagnetic in r²SCAN+rVV10, unlike the real metal; the moments lower that metal by about 40 meV per Y atom), fcc Cu and Cl₂ molecules.", "The relaxed crystal is itself among the listed phases, one built by analogy with a form of Cs₂YCuCl₆.", "No moments survive from a start with parallel spins.", "The band gap is indirect, from L to Γ. The least direct gap lies at L."]}, "run_times": {"relaxation_and_ground_state": ["The learned potential PET-MAD, first guess at the structure, which DFT may not use (10 atoms): 11 s on 4 vCPUs (AMD EPYC).", "r²SCAN+rVV10 single point, 3 runs (10 atoms): from 19 s (3×3×3 k-mesh) to 39 s (3×3×3 k-mesh, spin-polarised) on 4 vCPUs (Intel Xeon), summing to 78 s.", "r²SCAN+rVV10 relaxation (10 atoms, 3×3×3 k-mesh, 5 steps): 69 s on 4 vCPUs (Intel Xeon).", "r²SCAN+rVV10 single point with band energies, 3 runs (10 atoms, 3×3×3 k-mesh): from 22 s (bands at 11 k-points) to 23 s (bands at 7 k-points) on 4 vCPUs (Intel Xeon), summing to 68 s.", "r²SCAN+rVV10+SOC single point with band energies (10 atoms, 3×3×3 k-mesh, bands at 8 k-points): 38 s on 16 vCPUs (Intel Xeon).", "Together these used 25 vCPU-minutes."]}}